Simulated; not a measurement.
{"formula": "Al2O3", "space_group": "Pm", "property": "relaxed structure and formation energy", "method": {"name": "r²SCAN", "program": "dft", "known_error": "On oxides and halides in our tests, it missed measured formation enthalpies by 0.07 eV per atom and volumes by 1% on average. Its competing phases and elements may have used any of our builds. Put on one zero, their energies agreed within 0.13 meV per atom in nine of ten, but about one magnetic run in fifty ended in another state."}, "notes": ["A learned potential took the relaxation's first steps, and DFT finished it. No distortion of lower symmetry was looked for, except any that an order of spins or orbitals brings, so the crystal may be unstable against one.", "The hull is built from a list of measured and predicted phases of these elements, in the same method. Most of those were relaxed by a learned potential and then loosely by DFT, which in a few left the potential's cell as it was.", "A label such as Al1 counts that element's sites, in the structure's order.", "The formation energy is relative to fcc Al and O₂ molecules.", "The gap in r²SCAN is typically 20 to 30% too narrow, by our tests."], "values": {"formation_energy_eV_per_atom": -3.194, "energy_above_hull_meV_per_atom": 114, "cohesive_energy_eV_per_atom": 6.34, "band_gap_eV": 5.21, "gap_is_direct": false, "least_direct_gap_eV": 5.28, "density_g_per_cm3": 3.05, "volume_Å3_per_atom": 11.09, "magnetic_order": "none", "dimensions_of_bonding": 3, "is_polar": true, "nearest_neighbours_Å": {"Al–O": 1.72}, "neighbours": {"Al1": "5 O (3 at 1.79, 1 at 1.89 and 1 at 2.02 Å) [distorted AlO₅ trigonal bipyramid]", "Al2": "5 O (4 at 1.78 to 1.84 and 1 at 2.26 Å) [distorted AlO₅ trigonal bipyramid]", "Al3": "5 O (4 at 1.75 to 1.83 and 1 at 2.15 Å) [distorted AlO₅ trigonal bipyramid]", "Al4": "4 O (1 at 1.72, 2 at 1.73 and 1 at 1.88 Å) [AlO₄, with angles of 91, 113, 123 and 125°]", "Al5 and Al6": "6 O at 1.83 to 2.07 Å [AlO₆ octahedron, uneven bonds, angles 78 to 108°]", "O1, O8 and O9": "3 Al at 1.78 to 1.89 Å", "O2": "4 Al (1 at 1.84, 1 at 1.88 and 2 at 2.07 Å)", "O3": "4 Al (1 at 1.83, 2 at 1.88 and 1 at 2.02 Å)", "O4": "4 Al (1 at 1.72, 2 at 2.02 and 1 at 2.15 Å)", "O5": "4 Al (1 at 1.79, 2 at 1.90 and 1 at 2.26 Å)", "O6 and O7": "3 Al at 1.73 to 1.90 Å"}, "shortest_distances_of_other_pairs_Å": {"Al–Al": 2.74}, "lowest_mixture_of_other_formulas": [{"formula": "Al5O8", "space_group": "P6_3mc", "share_of_atoms": 0.975, "formation_energy_eV_per_atom": -3.071, "structure_is_from": "the Materials Project"}, {"formula": "Al", "share_of_atoms": 0.025}], "energy_above_that_mixture_meV_per_atom": -200}, "measured": ["Measured on Al2O3 (R-3c): band gap 9.0 eV.", "Measured on Al2O3 (R-3c): band gap 8.8 eV.", "Measured on Al2O3 (α, R-3c): band gap 8.8 eV (direct).", "Measured on Al2O3 (sapphire, R-3c): band gap 9.0 eV (300 K).", "Measured on Al2O3 (hR10, R-3c): band gap 8.7 eV (ceramic, >99% purity).", "Measured on Al2O3 (phase not stated): cohesive energy 3076 kJ/mol (298.15 K, enthalpy of atomisation at 298 K).", "Measured on Al2O3 (phase not stated): cohesive energy 6.389 eV per atom (atomization enthalpy at 298 K, thermochemical cycle).", "Measured on Al2O3 (phase not stated): cohesive energy 734.05 kcal/mol (enthalpy of atomisation at 298.15 K).", "Measured on Al2O3 (phase not stated): density 4 g/cm³ (fibre).", "Measured on Al2O3 (sapphire, R-3c): density 3.98 g/cm³ (293 K).", "Measured on Al2O3 (R-3c): density 3.98 g/cm³ (ceramic, sintered).", "Measured on Al2O3 (corundum, R-3c): formation enthalpy -1675 kJ/mol (298 K).", "Measured on Al2O3 (phase not stated): formation enthalpy -1669.8 kJ/mol, or -3.4613 eV/atom (298 K).", "Measured on Al2O3 (Cr2O3 type, R-3c): formation enthalpy -1674 kJ/mol (298 K).", "Measured on Al2O3 (corundum (alpha), R-3c): optical gap 8.8 eV (300 K, optical spectroscopy).", "Measured on Al2O3 (R-3c): volume 8.48 Å³/atom (diffraction).", "Measured on Al2O3 (R-3c): volume 8.47 Å³/atom (diffraction).", "Measured on Al2O3 (R-3c): volume 8.49 Å³/atom (diffraction)."], "structure": {"cell": {"a": 7.203, "b": 3.043, "c": 7.588, "beta": 90.66}, "sites": [["Al", "1a", 0, 0, 0], ["Al", "1a", 0.0011, 0, 0.3859], ["Al", "1a", 0.3799, 0, 0.1026], ["Al", "1a", 0.4267, 0, 0.5447], ["Al", "1b", 0.2023, 0.5, 0.7536], ["Al", "1b", 0.6871, 0.5, 0.2425], ["O", "1a", 0.1555, 0, 0.2026], ["O", "1a", 0.1674, 0, 0.5714], ["O", "1a", 0.2551, 0, 0.8905], ["O", "1a", 0.5385, 0, 0.345], ["O", "1a", 0.8093, 0, 0.1482], ["O", "1b", 0.4433, 0.5, 0.6536], ["O", "1b", 0.4964, 0.5, 0.0806], ["O", "1b", 0.8783, 0.5, 0.416], ["O", "1b", 0.9797, 0.5, 0.8769]], "relaxed_in": "r²SCAN", "before_relaxation": {"source": "a calculated one from the Alexandria database", "space_group": "Pm", "cell": {"a": 7.283, "b": 3.072, "c": 7.678, "beta": 90.57}, "sites": [["Al", "1a", 0, 0, 0], ["Al", "1a", 0.0039, 0, 0.3858], ["Al", "1a", 0.3798, 0, 0.1021], ["Al", "1a", 0.4284, 0, 0.5448], ["Al", "1b", 0.2043, 0.5, 0.754], ["Al", "1b", 0.6885, 0.5, 0.2427], ["O", "1a", 0.1557, 0, 0.2012], ["O", "1a", 0.1693, 0, 0.5709], ["O", "1a", 0.2572, 0, 0.8899], ["O", "1a", 0.5421, 0, 0.3467], ["O", "1a", 0.8087, 0, 0.1464], ["O", "1b", 0.4448, 0.5, 0.6536], ["O", "1b", 0.496, 0.5, 0.083], ["O", "1b", 0.8814, 0.5, 0.4143], ["O", "1b", 0.9818, 0.5, 0.8769]]}}, "notes_on_the_results": {"notes": ["Through its 4 to 6 O, each Al shares edges with 2 to 6 Al, and corners with 4 to 6 Al (Al–O–Al 116 to 154°).", "The crystal lies 114 meV per atom above another structure of this formula, a measured one (COD 2300448) in space group R-3c. That structure has a formation energy of −3.308 eV per atom and 8.5 Å³ per atom, and is listed with 10 atoms in its primitive cell. On its own mesh of k-points, that structure's gap is 7.1 eV in r²SCAN.", "No moments survive from a start with parallel spins.", "The band gap is indirect, from the zone-boundary point k = (0, 0, 0.5) to Γ. The least direct gap lies at Γ. Here k is in the reciprocal axes of the conventional cell."]}, "run_times": {"relaxation_and_ground_state": ["The learned potential PET-MAD, first guess at the structure, which DFT may not use (15 atoms): 12 s on 4 vCPUs (AMD EPYC).", "r²SCAN single point, 2 runs (15 atoms): 27 s (216 k-points) and 28 s (60 k-points, spin-polarised) on 4 vCPUs (Intel Xeon).", "r²SCAN relaxation (15 atoms, 60 k-points, 5 steps): 11 s on 16 vCPUs (Intel Xeon).", "r²SCAN single point with band energies (15 atoms, 60 k-points, bands at 133 k-points): 16 s on 16 vCPUs (Intel Xeon).", "r²SCAN single point with band energies, 2 runs (15 atoms, 60 k-points): 18 s (bands at 27 k-points) and 20 s (bands at 17 k-points) on 4 vCPUs (Intel Xeon).", "Together these used 14 vCPU-minutes."]}}